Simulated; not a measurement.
{"formula": "Cu2WTe4", "space_group": "I-42m", "property": "piezoelectric response", "method": {"name": "r²SCAN+rVV10, from the Berry phases and stresses of strained cells, the Born charges and the vibrations at Γ, at 0 K, with the response to a field in r²SCAN", "program": "dft", "known_error": "In our tests of r²SCAN on three crystals like wurtzite, d₃₃ was 2 to 20% from the measured one, and a soft crystal's coefficients, or those whose electrons' and atoms' parts largely cancel, can be much further off."}, "notes": ["The coefficients are the independent ones of one domain, in Voigt's notation, with x along a and y in the plane of a and b. e is for a held strain, and d for a free crystal. Both change sign in the inverted crystal.", "The values leave out spin–orbit coupling.", "The remaining notes are on the crystal's structure and ground state.", "r²SCAN+rVV10 puts Cu's and Ag's filled d levels too high, so such a compound's gap is typically 0.6 to 1.1 eV too narrow, and can close.", "With spin–orbit coupling a gap in r²SCAN+rVV10 is usually too narrow, so it needn't be nearer the real one than the gap without."], "caution": "Some of these results are doubtful; see the notes after them.", "structure": {"cell": {"a": 5.728, "c": 11.866}, "sites": [["Cu", "4c", 0, 0.5, 0], ["W", "2a", 0, 0, 0], ["Te", "8i", 0.2509, 0.2509, 0.1326]], "relaxed_in": "r²SCAN+rVV10", "starting_structure": "a calculated one from the Alexandria database"}, "values": {"largest_longitudinal_e_C_per_m2": 0.05, "largest_longitudinal_d_pC_per_N": 2.0, "largest_shear_d_pC_per_N": 6.0, "size_of_hydrostatic_d_pC_per_N": 0.0, "largest_longitudinal_g_mV_m_per_N": 20.8, "largest_thickness_coupling_k2_percent": 0.0, "largest_shear_thickness_coupling_k2_percent": 0.4, "largest_clamped_film_e31f_C_per_m2": 0.08, "largest_harvesting_figure_GPa": 0.07, "e_C_per_m2": {"e14": -0.08, "e36": 0.04}, "d_pC_per_N": {"d14": -6.0, "d36": 1.4}, "elastic_constants_GPa": {"C11": 69.5, "C12": 15.2, "C13": 12.0, "C33": 33.1, "C44": 12.9, "C66": 25.7}}, "ground_state": {"method": "r²SCAN+rVV10", "program": "dft", "energy_above_hull_meV_per_atom": 34, "magnetic_order": "none"}, "notes_on_the_results": {"notes": ["The longitudinal e is largest in size along (x, y, z) = (0.58, 0.58, 0.58), at −0.05 C/m². Of that, −0.35 comes from the electrons with the atoms held, and +0.30 from the atoms' shifts, to which the vibration at 239 cm⁻¹ (44% Te, 43% W and 12% Cu, by kinetic energy) gives +0.16.", "A plate's most nearly longitudinal thickness vibration has a coupling k² of under 0.1%, however the plate is cut. A shear thickness vibration's k² is up to 0.4%, with the normal along the lattice's [110]. Its motion is along (x, y, z) = (0.00, 0.00, 1.00), with an e of 0.08 C/m² in size and a stiffness at zero field of 12.9 GPa. The static permittivity along that normal is 11.6.", "In a film that its substrate holds in the plane, the transverse coefficient e₃₁,f, which is the charge on its faces for a stretch in the plane, is up to 0.08 C/m² in size, with the film's normal along (x, y, z) = (0.27, 0.81, 0.52). With that normal, e₃₁,f is +0.08 C/m² for a stretch along (x, y, z) = (−0.67, −0.23, 0.70), against −0.04 for one across that. Of the +0.08, +0.41 comes from the electrons with the atoms held, and −0.33 from the atoms' shifts, to which the vibration at 239 cm⁻¹ (44% Te, 43% W and 12% Cu, by kinetic energy) gives −0.23. The harvesting figure e₃₁,f²/ε is up to 0.07 GPa, with the normal along (x, y, z) = (0.29, 0.76, 0.58), where the film's relative permittivity is 11.0.", "In size, the largest longitudinal d is 2.0 pC/N, along (x, y, z) = (0.58, 0.58, 0.58). The largest voltage coefficient g of a plate with electrodes on its faces, which is d over the free crystal's permittivity, both along its normal, is 20.8 mV m/N, along (x, y, z) = (0.56, 0.56, 0.60). The largest shear coefficient of any cut is 6.0 pC/N in size, with the field along a, and the shear in the plane normal to the field. The crystal isn't polar, so an equal pressure on all sides gives no polarisation.", "No total e here reaches 0.1 C/m², and two programs' values can differ by 0.02 C/m², so e and the figures that follow from it are rough.", "The remaining notes are on the crystal's structure and ground state.", "An estimate puts this formula's other structure higher. It rests on a stored DFT result in the DFT code's r²SCAN+rVV10."]}, "run_times": {"this_property": ["r²SCAN+rVV10 finite-difference Γ-point phonons with their ground state (7 atoms, 147 k-points): 94 s on 16 vCPUs (Intel Xeon).", "r²SCAN DFPT permittivity and Born charges with their ground state (7 atoms, 147 k-points, further k-points of its own for the field's response): 31 s on 16 vCPUs (Intel Xeon).", "r²SCAN+rVV10 single point with Berry-phase polarisation, 3 runs (7 atoms, 8×8×8 k-mesh): 27 to 52 s each on 4 vCPUs (Intel Xeon), summing to 2.1 min.", "r²SCAN+rVV10 single point with Berry-phase polarisation, 2 runs (7 atoms, 8×8×8 k-mesh): 12 to 13 s each on 16 vCPUs (AMD EPYC).", "Together these used 48 vCPU-minutes."]}}